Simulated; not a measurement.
{"formula": "HfNb5Mo4", "space_group": "P4/mmm", "property": "electric field gradients and quadrupole couplings", "method": {"name": "r²SCAN", "program": "dft", "known_error": "In our tests on 74 crystals, 83 quadrupole couplings of various elements lay typically 10% from the measured ones, and within 25% four times in five, though small ones can be far off."}, "notes": ["Spin–orbit coupling is left out, which can move the gradients at and beside Hf. In our tests it moved some heavy elements' by next to nothing, and Bi's in Bi₂Se₃ by over half."], "caution": "Some of these results are doubtful; see the notes after them.", "values": {"sites": null}, "structure": {"cell": {"a": 3.236, "c": 16.535}, "sites": [["Hf", "1a", 0, 0, 0], ["Nb", "1d", 0.5, 0.5, 0.5], ["Nb", "2h", 0.5, 0.5, 0.1161], ["Nb", "2h", 0.5, 0.5, 0.3066], ["Mo", "2g", 0, 0, 0.2074], ["Mo", "2g", 0, 0, 0.4033]], "relaxed_in": "r²SCAN", "starting_structure": "a calculated one from the Alexandria database"}, "ground_state": {"method": "r²SCAN", "program": "dft", "energy_above_hull_meV_per_atom": 38, "magnetic_order": "none"}, "notes_on_the_results": {"notes": ["The gradients are for atoms at rest. Vzz is the tensor's principal value of largest size, in 10²¹ V/m², and η its asymmetry. C_Q is the size of eQVzz/h, for ⁹³Nb, which has spin 9/2 and Q = −320 mb (Stone, IAEA, INDC(NDS)-0833, 2021). A site's number counts its element's sites in the structure's order. None is given as a value, since a gradient at Nb didn't settle.", "The gradient at Nb1 didn't settle, since its Vzz of about +0.15 changes by 0.05 on a coarser mesh of k-points.", "At Nb2, Vzz = +3.88 along c and η = 0, so ⁹³Nb has C_Q = 30.0 MHz and its highest NQR line at 5.00 MHz.", "At Nb3, Vzz = −1.45 along c and η = 0, so ⁹³Nb has C_Q = 11.2 MHz and its highest NQR line at 1.87 MHz.", "By Löwdin's projections, Nb2's d orbitals hold 4.35 electrons, and dxy + dx²−y² − (dxz + dyz)/2 − dz² is 0.00, with z along the axis of Vzz; Nb3's d orbitals hold 4.25 electrons, and dxy + dx²−y² − (dxz + dyz)/2 − dz² is 0.00, with z along the axis of Vzz. These counts move charge from anions to cations, so they compare only between sites with like neighbours, and to about 0.03 electron. A positive imbalance makes Vzz more positive, but uneven p orbitals, which aren't counted, often outweigh it.", "Vzz at other sites: Hf −0.57, Mo1 +0.66, Mo2 −0.15. Vzz at Hf and Mo2 is unsure, since it changes much with the k-points.", "At another element's site that isn't called unsure, a coarser mesh of k-points may change the gradient by up to a quarter, or by 0.04 × 10²¹ V/m² where it is small."]}, "run_times": {"this_property": ["r²SCAN single point with electric field gradients, 2 runs (10 atoms): 13 s (1,176 k-points) and 20 s (2,352 k-points) on 16 vCPUs (AMD EPYC).", "r²SCAN single point (10 atoms, 484 k-points): 25 s on 4 vCPUs (AMD EPYC).", "Together these used 10 vCPU-minutes."]}}